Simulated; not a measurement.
{"step": "MoO2F2* + Al* → MoO2F* + AlF*", "covered_by": "Al*, 16 in the cell, or 14.3 a nm²", "face": "Mo(110)", "about": "Part of a network of reactions for the thermal atomic layer deposition of Mo on itself. The slab was cut from the crystal at rev-vdW-DF2's lattice (a = 3.149 Å), and is 6.7 Å thick, with its lowest 50% of atoms held. In rev-vdW-DF2's tests of this slab with Cl, CO and an adatom, a finer k-mesh than the energies' moved an energy of adsorption by up to 0.03 eV (1.5%), a wider cell (where the site was the same) by 0.02 eV (0.8%), and more held layers by 0.02 eV (0.9%), where the percentages are of those energies' mean size. ", "method": "Plane-wave PAW DFT in our DFT code. rev-vdW-DF2 made the structures and vibrations, from starts that learned potentials proposed, and r²SCAN+rVV10, optB88-vdW and RPBE are single points on those structures. optB88-vdW is close kin to rev-vdW-DF2, so their agreement shows little. RPBE has no dispersion, so it binds large fragments too weakly, to the slab and to each other. A star marks what is adsorbed. Energies are electronic, with no zero-point energy unless they say so. PET-MAD ran with D3 dispersion. The slab is Mo64, with its lowest 32 atoms held, in a cell of 1.12 nm² by 25 Å, with a dipole correction. Its k-mesh is 2×2 shifted for structures and 3×3 for energies, which are extrapolated from a Gaussian smearing of 0.2 eV. Each energy had a search for lower electronic states. rev-vdW-DF2's also tested for a magnet, and the other methods have spin only where it found one. In a bond or a structure the slab's atoms are marked (s) and the layer's (l), and z is from the slab's highest atom under the layer alone. Atoms count as bonded within 1.22 times the sum of their covalent radii plus 0.1 Å, and hollows of different stacking aren't told apart. Wavenumbers are with the slab held still, so by the reduced mass the stretch of a bond to one of its atoms is too low, by up to about half where that atom is much the lighter. The layer is held still too, so the stretch of a heavy atom's bond to one of its light atoms can be several times too low. The layer serves as the surface. Its atoms stay near their places in the lowest arrangement found in which all touch the slab, and none of the slab's moves by over about 1.8 Å. Each energy is taken against that layer alone. Whatever the equation names is added to the whole layer. Whether such a layer would form, or last at a process's temperature, isn't tested here. Each reactant and product is at its lowest found, in a cell of its own with the whole layer.", "the_layer_alone_in_rev-vdW-DF2": {"copies_by_their_bonds": {"Al to 3 Mo": 16}, "contacts_of_bonding_length_between_copies": {"Al–Al": 48}}, "search": "The learned potential PET-MAD began 18 scans and 40 guesses with the bonds half made, and refined the lowest. DFT tried 4 of its lowest paths, and a lower one may exist. Moves between sites are taken to be faster than the step.", "known_errors": ["Against 15 barriers of small molecules on Ru, Rh, Ir and NiAl, derived from measurements (three are those of functionals that match molecular beams, one of them RPBE), the mean absolute error was 0.41 eV (46% of the mean size) in rev-vdW-DF2, 0.50 (55%) in r²SCAN+rVV10, 0.35 (39%) in optB88-vdW and 0.16 (18%) in RPBE. On average rev-vdW-DF2 put the 7 from the gas 0.56 eV (77%) too low, the 5 splittings on the surface 0.29 eV (31%) too low and the 3 recombinations 0.28 eV (22%) too high. In rev-vdW-DF2, 29 differences between them of over 0.2 eV (0.87 on average) were 58% off, and 86% had the right sign. So rev-vdW-DF2 missed our pass mark (0.2 eV and 25%, with differences under 50% off and 85% right in sign). RPBE met it. Trends between faces are barely tested. No measured case had a halogen, a precursor or a large ligand, or was on Mo or a silicide.", "In all 26 whole reactions that were checked against tabulated enthalpies (of metal halides, carbonyls and RuO₄), all four methods put the way from the gaseous precursor to the film too far uphill, by a mean 1.6 to 1.9 eV a molecule (47% to 57% of the mean size). Their spread doesn't show this error, and how it's shared among the steps is unknown.", "That check is of clean faces. Among spectators only two values were checked, water's binding among O on Ru and CO's barrier to burning among O on Rh (with 0.44 of a layer, against the measured 0.5), and the mean absolute error was 0.18 eV (20% of the mean size) in rev-vdW-DF2, 0.33 (37%) in r²SCAN+rVV10, 0.18 (21%) in optB88-vdW and 0.27 (30%) in RPBE. These are too few for a pass.", "A lower arrangement may exist. A fragment that is no step's reactant has seldom had such a start.", "Of 161 random states and tops on covered faces, a search twice as long from another seed found one lower by over 0.1 eV for 29 (18%), by 1.12 eV at most, and only a higher one for 25. It found one for 1 of the 2 that had none.", "In 14 random cases with no spin in the narrower cells, VASP's r²SCAN+rVV10 gave the saddles' heights over their two ends within 0.008 eV of this program's on average (1.0% of their mean size), and 0.04 eV at worst."], "outcome": "On the lowest proposed path DFT couldn't converge this step's saddle, so the barrier is only an estimate, which may be too high or too low. The top is no stationary point: DFT relaxed it with its reacting coordinates held where PET-MAD's path was highest, and with springs on any other bond within the adsorbate that was about to part. ", "top_above_the_reactants_eV": {"clean": {"rev-vdW-DF2": 0.12, "r²SCAN+rVV10": 0.1, "optB88-vdW": 0.12, "RPBE": 0.15}}, "in_rev-vdW-DF2": {"apart": {"MoO2F2*": "Mo to 3 Al; F to 1 Al; O to 3 Al; O to 2 Al", "Al*": "Al to 4 Al"}, "at_the_top": {"bonds_to_the_slab_Å": {"Mo1–Al(l)": [2.74, 2.97, 3.28], "F3–Al(l)": [1.75], "O5–Al(l)": [1.8], "Al6–Al(l)": [2.6, 2.61, 2.71, 2.77]}, "own_bonds_Å": {"Mo1–F2": 1.92, "Mo1–F3": 2.43, "Mo1–O4": 1.69, "Mo1–O5": 1.89, "Mo1–Al6": 2.87}, "bader_charge_e": -2.04, "bader_charges_e": {"Mo1": 1.45, "F2": -0.66, "F3": -0.9, "O4": -0.78, "O5": -1.3, "Al6": 0.15}, "work_function_eV": {"the_layer_alone": 4.59, "with_it": 4.98}, "wavenumbers_cm-1": "150i 53 55 75 106 151 160 170 194 209 224 242 263 435 484 584 627 946"}}, "notes": ["The equation's Al* is a further atom on the whole layer, which is often bound more weakly than the layer's own, and its coverage isn't the layer's. Handing the same piece to the layer's own atoms is another step, the plain splitting.", "Past the top further bonds part, to give AlF2* + MoO2*, so the path doesn't end at the equation's products."], "doubts": ["Some of these results are doubtful; see the notes after them."], "notes_on_the_results": {"doubts": ["In rev-vdW-DF2 1 of 6 starts of MoO2F2* didn't stay as they were. The lowest of those became MoO2F* + F*, 0.23 eV below the given state, which may be short-lived.", "On PET-MAD 56 of 112 starts of MoO2F2* broke up, so it may split as it lands. Its state is only the lowest that stayed whole.", "On PET-MAD 37 of 112 starts of MoO2F2* on the clean face broke up, so it may split as it lands. Its state is only the lowest that stayed whole."]}, "run_times": ["a search for a fragment's layers with the learned potential PET-MAD (82 atoms): 610 s on 16 vCPUs (AMD EPYC).", "anneals by molecular dynamics, and relaxations with a learned potential, and not DFT (80 atoms): 119 s on one shared H100.", "relaxations with a learned potential, and not DFT (80 atoms): 1 s on one shared H100.", "rev-vdW-DF2 relaxation of a slab in our DFT code, 3 runs (80 atoms): 33 to 55 s each on 16 vCPUs (AMD EPYC).", "rev-vdW-DF2 single point on a slab in our DFT code, with a search for lower electronic states, 4 runs (80 to 86 atoms): 21 to 667 s each on 16 vCPUs (AMD EPYC, Intel Xeon).", "a search for a fragment's poses with the learned potential PET-MAD (85 atoms): 1,017 s on 16 vCPUs (AMD EPYC).", "a search for a step's saddles with the learned potential PET-MAD (86 atoms): 1,528 s on 16 vCPUs (AMD EPYC).", "rev-vdW-DF2 search for a saddle and its ends in our DFT code, with the learned potential PET-MAD choosing the steps (86 atoms): 5,819 s on 16 vCPUs (Intel Xeon).", "r²SCAN+rVV10 single point on a slab in our DFT code, with a search for lower electronic states, 2 runs (80 to 86 atoms): 193 to 240 s each on 16 vCPUs (AMD EPYC).", "optB88-vdW single point on a slab in our DFT code, with a search for lower electronic states, 2 runs (80 to 86 atoms): 53 to 54 s each on 16 vCPUs (AMD EPYC).", "RPBE single point on a slab in our DFT code, with a search for lower electronic states, 2 runs (80 to 86 atoms): 50 to 77 s each on 16 vCPUs (AMD EPYC).", "rev-vdW-DF2 force constants of an adsorbate by finite differences in our DFT code (86 atoms): 831 s on 16 vCPUs (Intel Xeon)."]}